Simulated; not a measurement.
{"material": "amorphous SiO₂/largely crystalline HfO₂ with an oxide layer of Hg, at 3.6×10¹⁴ cations/cm²", "family": "thinner and thicker dipole layers between amorphous silica and largely crystalline hafnia", "design": {"dopant": "Hg", "codopant": null, "share": 50, "cations": 4}, "added_cations_1e14_per_cm2": {"Hg": 3.63}, "method": "Learned potentials made this structure. NEP89 quenched the two films, and PET-MAD relaxed them, and then, with every mass set to 25 u, melted the middle of the stack at 5000 K, held it at 3200 K for 4.5 ps, cooled it to 1400 K in 9 ps and then to 100 K, and relaxed it. r²SCAN at 500 eV (PAW, Γ point, dipole correction) then relaxed it for up to 12 steps, towards 0.12 eV/Å. Atoms tagged 0 stayed where the potentials put them, and those tagged 2 moved as one body. The undoped stacks' and crystalline oxides' values were calculated beforehand in the DFT code, with the same PAW files. A threshold shift is the vacuum step of a blank, which is the same stack with a layer of HfO₂, less this stack's. The blank's layer has as many cations as this one. What HSE06 adds to the blank is taken from a blank with eight. No cell was tested for whether bonds still join the silica to the hafnia.", "check_against_measurements": "At this dose the method failed its check. With La, Al and Y, mean shifts from the blank were 0.165 V off, where predicting no shift gives 0.166, though the three came out in the measured order. From the stack with no layer, which wasn't the check's zero, they were 0.05 V off. The measured values were interpolated or scaled from other doses, and the other elements and quantities are unchecked at this one. No measured shift was compared for Hg.", "limits": "There is no silicon channel, gate metal or fixed charge, and the layer was put at the interface by hand. The potentials have no explicit long-range electrostatics. PET-MAD's energies favour large dipoles more than r²SCAN's do, so it probably exaggerates differences between layers. The slab's free faces can set its gap. The melt's height is fixed by an assumed volume for each oxide, which the added thickness mostly repeats.", "note": "This is one small glass. Its step scatters from glass to glass by 0.6 to 1.2 V, depending on the layer, so only the mean of many is a prediction. A state's shares are as the DFT code divides it among the atoms, and another division would give other shares.", "zero_of_the_shifts": "The blank only adds HfO₂ to HfO₂, which should shift nothing, yet its vacuum step lies 0.21 ± 0.05 V from that of the stack with no layer, for an unknown cause. So the zero of these shifts is unsure by about that much, and those from the blank were mostly more negative than the measured ones.", "threshold_shift_of_all_cells_V": {"mean": -0.625, "standard_error": 0.087, "cells": 96, "mean_from_the_stack_with_no_layer": -0.365}, "r2SCAN": {"vacuum_step_hafnia_less_silica_eV": 0.01, "slab_gap_eV": 2.727, "highest_filled_state_shares": {"O": 0.95, "Si": 0.0, "Hf": 0.05, "Hg": 0.0}, "lowest_empty_state_shares": {"O": 0.48, "Si": 0.03, "Hf": 0.06, "Hg": 0.43}, "threshold_shift_V": -0.932, "largest_force_left_eV_per_angstrom": 0.658, "dopants": {"Hg": {"effective_coordination_number": 2.97, "oxygen_bond_angstrom": 2.1, "share_of_its_oxygens_on_Si": 0.42, "share_of_its_oxygens_on_Hf": 0.75}}, "Si_O_Si_bridges": 38, "oxygens_on_one_Si": 20, "O_O_bonds": 0}, "structure_from_the_learned_potentials": {"cell_angstrom": [10.5, 10.5, 28.0], "elements": "O O Si Si Si O O O Si O O Si O O Si O Si O Si Si O O O O O Si O Si O O O O Si O Si Si O O Si O O O O Si O O O O O O Si O O Si O O O O O O Si O Si O Si Si O O O Si Si O O O O O O O Hf O O Hf O Hf O Hf Hf O Hf O Hf Hf O O Hf O O O Hf O O O O O O Hf O O Hf O O Hf O O Hf O Hf O Hf O Hf Hf Hf O Hf O Hf O O O Hf O O O O O O O O O Hf O O Hf O Hg Hg Hg O Hg O O", "tags": "11100011100110011011101000011110000000100010011110101111001111101011100022111121112122111221121122212221122111211111211112212211121212112211111211111111", "positions_angstrom": [[4.123, 8.975, 10.232], [8.065, 1.741, 10.876], [1.295, 6.765, 11.039], [5.177, 0.056, 6.88], [10.236, 8.836, 7.265], [8.065, 0.122, 8.579], [3.372, 3.289, 16.029], [1.267, 0.07, 10.427], [7.21, 2.105, 16.324], [1.141, 4.42, 7.659], [4.697, 5.555, 5.699], [2.771, 3.792, 14.578], [10.318, 4.858, 14.486], [2.021, 5.082, 5.294], [1.091, 3.98, 6.093], [0.577, 5.627, 11.965], [5.465, 7.139, 13.8], [6.965, 6.523, 6.842], [7.86, 0.312, 10.18], [4.799, 5.027, 9.514], [1.149, 6.324, 9.49], [5.476, 10.496, 8.443], [8.009, 6.988, 9.163], [4.266, 1.364, 6.48], [8.49, 2.088, 6.85], [3.159, 6.142, 5.825], [2.283, 10.496, 5.509], [4.932, 10.333, 9.934], [5.228, 9.643, 15.499], [1.581, 2.801, 14.216], [5.017, 6.596, 9.917], [9.384, 10.019, 6.47], [2.674, 8.983, 6.023], [4.204, 9.258, 6.6], [2.622, 1.268, 6.493], [8.585, 3.684, 6.506], [8.774, 4.814, 7.686], [2.877, 6.382, 7.412], [2.257, 1.172, 9.671], [6.706, 0.15, 6.273], [2.934, 7.616, 5.141], [1.292, 8.655, 6.854], [8.464, 5.224, 12.568], [8.154, 0.487, 7.001], [1.854, 2.555, 5.914], [9.082, 9.908, 10.949], [3.229, 4.716, 9.319], [10.345, 0.62, 14.626], [5.218, 4.286, 10.924], [9.471, 7.399, 7.073], [5.171, 4.214, 12.589], [7.084, 4.106, 5.915], [5.163, 7.847, 12.334], [9.901, 5.636, 13.149], [6.373, 10.339, 10.724], [2.843, 6.977, 11.429], [10.009, 3.853, 5.66], [5.543, 4.683, 8.063], [2.392, 5.28, 15.178], [0.472, 8.167, 11.203], [0.075, 9.484, 10.342], [5.679, 5.574, 13.317], [0.048, 9.934, 15.684], [2.164, 1.002, 8.052], [4.305, 7.578, 11.005], [2.068, 5.464, 8.475], [1.061, 8.75, 15.295], [1.715, 2.626, 10.069], [3.802, 0.979, 10.192], [8.352, 6.4, 7.705], [6.032, 5.204, 6.589], [10.206, 9.215, 8.846], [9.388, 3.304, 21.215], [1.882, 10.165, 20.596], [9.27, 1.383, 19.049], [7.672, 4.467, 19.336], [8.083, 2.286, 14.926], [2.266, 7.048, 16.983], [3.324, 8.565, 21.044], [9.096, 9.214, 16.117], [7.698, 0.62, 16.909], [0.908, 6.716, 15.438], [9.966, 8.648, 22.859], [5.883, 3.68, 19.875], [1.912, 1.57, 22.521], [3.093, 1.528, 20.858], [7.099, 9.608, 15.347], [5.08, 5.708, 19.974], [10.23, 2.671, 14.945], [4.141, 3.347, 21.01], [8.699, 1.385, 21.01], [1.806, 10.067, 18.509], [0.218, 8.689, 18.578], [6.823, 4.721, 21.755], [5.961, 10.309, 19.956], [4.829, 1.197, 19.04], [9.778, 6.998, 20.973], [7.225, 7.711, 22.786], [5.95, 6.585, 21.834], [6.877, 7.804, 14.35], [9.893, 10.14, 20.719], [1.517, 3.52, 20.721], [1.993, 8.616, 22.674], [6.809, 1.949, 20.383], [3.714, 3.897, 13.256], [0.639, 6.891, 22.434], [1.736, 6.78, 20.736], [2.324, 1.577, 18.882], [3.524, 5.151, 17.209], [2.427, 5.224, 18.852], [1.905, 4.995, 22.744], [9.12, 10.1, 18.205], [10.31, 6.288, 16.955], [7.411, 3.473, 17.082], [7.71, 1.888, 12.891], [4.288, 7.325, 14.871], [8.732, 5.208, 20.975], [0.407, 0.235, 17.09], [8.698, 4.934, 17.645], [7.605, 6.564, 17.501], [0.949, 6.77, 18.708], [3.036, 5.141, 21.035], [0.524, 3.353, 22.415], [4.646, 3.673, 18.161], [8.395, 8.508, 21.381], [9.908, 1.388, 22.702], [4.094, 8.467, 16.648], [10.131, 3.427, 16.786], [10.068, 5.265, 19.207], [7.392, 10.301, 21.378], [4.104, 1.76, 17.303], [9.929, 5.179, 22.755], [7.541, 10.46, 13.565], [5.409, 8.356, 20.597], [7.457, 6.865, 20.4], [2.944, 8.452, 19.034], [3.954, 6.731, 22.096], [4.32, 10.489, 21.282], [5.646, 1.792, 16.076], [4.841, 6.587, 17.37], [6.246, 7.239, 18.748], [5.511, 9.004, 18.039], [7.712, 9.117, 19.204], [0.7, 10.238, 22.308], [9.537, 2.738, 12.952], [8.845, 8.749, 13.072], [8.125, 6.018, 10.817], [0.534, 3.004, 18.732], [6.119, 2.961, 12.923], [0.402, 2.7, 11.518], [3.172, 10.349, 17.03], [10.044, 7.165, 13.746]]}, "structure_after_r2SCAN": {"cell_angstrom": [10.5, 10.5, 28.0], "elements": "O O Si Si Si O O O Si O O Si O O Si O Si O Si Si O O O O O Si O Si O O O O Si O Si Si O O Si O O O O Si O O O O O O Si O O Si O O O O O O Si O Si O Si Si O O O Si Si O O O O O O O Hf O O Hf O Hf O Hf Hf O Hf O Hf Hf O O Hf O O O Hf O O O O O O Hf O O Hf O O Hf O O Hf O Hf O Hf O Hf Hf Hf O Hf O Hf O O O Hf O O O O O O O O O Hf O O Hf O Hg Hg Hg O Hg O O", "tags": "11100011100110011011101000011110000000100010011110101111001111101011100022111121112122111221121122212221122111211111211112212211121212112211111211111111", "positions_angstrom": [[4.143, 8.971, 10.225], [8.068, 1.751, 10.86], [1.334, 6.808, 11.01], [5.177, 0.056, 6.88], [10.236, 8.836, 7.265], [8.065, 0.122, 8.579], [3.755, 3.246, 15.773], [1.25, 0.113, 10.41], [7.482, 2.062, 16.277], [1.141, 4.42, 7.659], [4.697, 5.555, 5.699], [2.964, 3.779, 14.44], [10.46, 4.883, 14.411], [2.021, 5.082, 5.294], [1.091, 3.98, 6.093], [0.624, 5.654, 11.912], [5.596, 7.122, 13.772], [6.965, 6.523, 6.842], [7.88, 0.308, 10.187], [4.827, 5.039, 9.513], [1.16, 6.361, 9.459], [5.476, 10.496, 8.443], [8.001, 7.005, 9.147], [4.266, 1.364, 6.48], [8.49, 2.088, 6.85], [3.159, 6.142, 5.825], [2.283, 10.496, 5.509], [4.954, 10.329, 9.943], [5.028, 9.564, 15.025], [1.781, 2.791, 14.058], [5.048, 6.6, 9.932], [9.384, 10.019, 6.47], [2.674, 8.983, 6.023], [4.204, 9.258, 6.6], [2.622, 1.268, 6.493], [8.585, 3.684, 6.506], [8.774, 4.814, 7.686], [2.877, 6.382, 7.412], [2.28, 1.175, 9.67], [6.706, 0.15, 6.273], [2.934, 7.616, 5.141], [1.292, 8.655, 6.854], [8.525, 5.384, 12.615], [8.154, 0.487, 7.001], [1.854, 2.555, 5.914], [9.091, 9.923, 10.948], [3.245, 4.755, 9.332], [10.586, 0.658, 14.466], [5.345, 4.255, 10.848], [9.471, 7.399, 7.073], [5.331, 4.234, 12.507], [7.084, 4.106, 5.915], [5.211, 7.864, 12.342], [9.999, 5.721, 13.131], [6.393, 10.325, 10.719], [2.878, 6.99, 11.421], [10.009, 3.853, 5.66], [5.543, 4.683, 8.063], [2.508, 5.198, 15.136], [0.515, 8.198, 11.176], [0.066, 9.511, 10.346], [5.883, 5.595, 13.194], [0.327, 9.976, 15.531], [2.164, 1.002, 8.052], [4.346, 7.589, 11.021], [2.068, 5.464, 8.475], [1.356, 8.789, 15.155], [1.82, 2.659, 10.053], [3.816, 0.966, 10.19], [8.352, 6.4, 7.705], [6.032, 5.204, 6.589], [10.206, 9.215, 8.846], [9.828, 3.363, 21.027], [2.323, 10.224, 20.408], [9.669, 1.417, 18.877], [8.101, 4.445, 19.21], [8.306, 2.362, 14.886], [2.5, 7.088, 16.844], [3.765, 8.624, 20.857], [9.381, 9.296, 15.997], [8.027, 0.655, 16.912], [1.128, 6.74, 15.323], [10.407, 8.708, 22.672], [6.26, 3.699, 19.587], [2.353, 1.629, 22.333], [3.534, 1.588, 20.67], [6.833, 9.71, 15.49], [5.514, 5.728, 19.79], [10.437, 2.692, 14.789], [4.582, 3.406, 20.823], [9.14, 1.445, 20.822], [2.152, 10.104, 18.36], [0.608, 8.696, 18.441], [7.264, 4.78, 21.568], [6.412, 10.474, 19.869], [5.271, 1.273, 18.833], [10.219, 7.058, 20.786], [7.666, 7.771, 22.598], [6.39, 6.644, 21.647], [6.915, 7.846, 14.444], [10.334, 10.199, 20.532], [1.958, 3.58, 20.534], [2.434, 8.676, 22.487], [7.199, 1.979, 20.247], [3.833, 4.006, 13.091], [1.08, 6.95, 22.247], [2.177, 6.84, 20.548], [2.734, 1.629, 18.7], [3.813, 5.173, 17.0], [2.763, 5.267, 18.666], [2.346, 5.055, 22.556], [9.469, 10.122, 18.014], [10.555, 6.309, 16.84], [7.51, 3.422, 17.087], [7.793, 1.848, 12.894], [4.381, 7.07, 14.838], [9.173, 5.268, 20.788], [0.754, 0.272, 16.929], [8.998, 4.859, 17.489], [7.876, 6.455, 17.319], [1.227, 6.748, 18.581], [3.477, 5.2, 20.848], [0.965, 3.412, 22.228], [4.906, 3.697, 17.948], [8.836, 8.567, 21.193], [10.349, 1.447, 22.515], [4.209, 8.405, 16.442], [10.344, 3.384, 16.657], [10.422, 5.24, 19.033], [7.833, 10.361, 21.191], [4.39, 1.762, 17.127], [10.37, 5.238, 22.568], [7.622, 10.49, 13.636], [5.85, 8.416, 20.41], [7.89, 6.931, 20.174], [3.484, 8.606, 18.807], [4.395, 6.791, 21.908], [4.761, 10.548, 21.095], [5.991, 1.447, 15.909], [5.061, 6.628, 17.325], [6.62, 7.297, 18.52], [6.096, 8.933, 17.244], [7.991, 9.182, 18.993], [1.141, 10.297, 22.121], [9.59, 2.799, 12.858], [8.9, 8.816, 13.38], [8.119, 6.131, 10.854], [0.927, 3.03, 18.551], [6.234, 2.972, 12.91], [0.372, 2.757, 11.365], [3.49, 10.4, 16.885], [10.214, 7.24, 13.717]]}, "run_times": ["melt and quench of 2 cells with the learned potential PET-MAD, 64 runs (152 atoms): 1,968 to 5,319 s each on 4 vCPUs (AMD EPYC, Intel Xeon).", "r²SCAN relaxation, 122 runs (152 atoms): 125 to 1,780 s each on 16 vCPUs (AMD EPYC, Intel Xeon).", "HSE06 single point, 4 runs (152 atoms): 335 to 426 s each on 16 vCPUs (AMD EPYC)."]}